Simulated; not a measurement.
{"formula": "La6CrO12", "space_group": "R-3", "property": "refractive index and optical absorption", "method": {"name": "r²SCAN by independent particles, moved to HSE06's gap, without excitons, local fields, phonons or spin–orbit coupling", "program": "dft", "known_error": "In our tests on 54 crystals with direct gaps over 1.2 eV, it missed the refractive index measured below the gap by 3% on average, while Abbe numbers were about a quarter too high, and absorption near the edge was often only half the measured."}, "notes": ["r²SCAN misplaces the f levels of La, so the transitions from or to them are unreliable.", "The chromate ion also absorbs light below this gap, by an excitation within the ion, so the gap is no edge of absorption. The onsets and the Abbe number are then too high, and the index too low.", "The onsets share the error of HSE06's gap. We have no test on chromates, and in our tests on 35 oxides of other early transition metals with wide gaps, HSE06 lay 1.0 eV above the measured edge of absorption on average.", "Coordinates of k are in the reciprocal axes of the conventional cell.", "The remaining notes are on the crystal's structure and ground state.", "The gap in r²SCAN is typically 20 to 30% too narrow, by our tests."], "caution": "Some of these results are doubtful; see the notes after them.", "structure": {"cell": {"a": 10.205, "c": 9.884}, "sites": [["La", "18f", 0.0509, 0.2584, 0.65], ["Cr", "3a", 0, 0, 0], ["O", "18f", 0.0393, 0.2289, 0.4057], ["O", "18f", 0.0405, 0.1695, 0.8962]], "relaxed_in": "r²SCAN", "starting_structure": "a guess, made by putting other elements into a known structure and scaling its cell"}, "values": {"refractive_index_at_long_wavelengths": 2.36, "electronic_permittivity": 5.58, "refractive_index_at_589_nm": 3.11, "birefringence_at_long_wavelengths": 0.072, "birefringence_at_589_nm": 0.003, "abbe_number": null, "onset_of_direct_absorption_at_1_per_μm_eV": 2.11, "onset_above_band_gap_eV": 0.05, "onset_of_direct_absorption_at_10_per_μm_eV": 2.22, "direct_absorption_at_589_nm_per_μm": 0.92, "efficiency_of_an_ideal_solar_cell_0.5_μm_thick_by_direct_absorption_percent": 20.2}, "ground_state": {"method": "r²SCAN", "program": "dft", "energy_above_hull_meV_per_atom": 136, "magnetic_order": "none"}, "notes_on_the_results": {"notes": ["Every transition is moved up by 0.91 eV, which makes the least direct gap 2.06 eV, as in HSE06. That is also its band gap, to within 0.02 eV.", "The transition across r²SCAN's least direct gap, at the zone-boundary point k = (0.5, 0.5, 0), is forbidden or nearly so: its Kane energy 2|p|²/m is under 0.01 eV. No transition at that point up to 3.0 eV higher has a mean Kane energy of 1 eV.", "The polarisations' onsets lie close together: their spread, from where one reaches 1 per μm to where all do, is 0.02 eV.", "Up to 9 eV, the mean ε₂, smoothed, has peaks of 7.8 at 2.7 eV, 3.0 at 5.4 eV and 6.9 at 7.5 eV.", "Light of 589 nm lies above the direct gap, so the index there is the real part of a complex one, which we haven't tested and which can change fast with the wavelength. The mean index rises by 0.1624 from 656 to 486 nm, for an Abbe number of 13.1, which doesn't count, since the crystal absorbs at or near those wavelengths.", "Sunlight (AM1.5G) offers 13.5 mA/cm² above the band gap of 2.05 eV, of which a film 500 nm thick on a mirror, with no reflection at its front, absorbs 12.5. With only the radiative loss of a perfect absorber with that gap, a film's efficiency would be 20.2%."]}, "run_times": {"this_property": ["HSE06 single point with band energies (19 atoms, 54 k-points, bands at 3 k-points): 31 s on 16 vCPUs (AMD EPYC).", "r²SCAN single point with independent-particle optics, 2 runs (19 atoms, 4×4×4 k-mesh): 30 s (1 k-point for the optics, 103 empty bands) and 7.5 min (139 empty bands) on 4 vCPUs (AMD EPYC).", "Together these used 40 vCPU-minutes."]}}